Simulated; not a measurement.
{"formula": "Hf4SiC2As", "space_group": "P-6m2", "property": "plasma frequency and Fermi velocity", "method": {"name": "r²SCAN", "program": "Our DFT code and BoltzTraP2 26.3.1", "known_error": "In our tests on 28 metals, its plasma frequencies missed the measured ones by 13% in the median and were mostly too high, most of all in the magnets Fe and FeSn, at 1.7 and 2.6 times the measured."}, "notes": ["BoltzTraP2 interpolated the bands from 126 irreducible k-points. The sums over the Fermi surface are at 300 K, without spin–orbit coupling. The plasma frequency is Drude's, unscreened. All electrons are taken to have one mean free path λ, which isn't calculated. Correlations that make electrons heavier are left out."], "values": {"plasma_frequency_eV": 3.54, "rms_fermi_velocity_1e5_m_per_s": 4.88, "resistivity_times_mean_free_path_1e-16_ohm_m2": 20.2, "lowest_plasma_frequency_eV": 2.14, "highest_plasma_frequency_eV": 4.06, "resistivity_times_mean_free_path_along_best_axis_1e-16_ohm_m2": 15.8, "resistivity_times_mean_free_path_along_worst_axis_1e-16_ohm_m2": 45.5}, "structure": {"cell": {"a": 3.36, "c": 12.809}, "sites": [["Hf", "2g", 0, 0, 0.3527], ["Hf", "2h", "1/3", "2/3", 0.1583], ["Si", "1a", 0, 0, 0], ["C", "2i", "2/3", "1/3", 0.256], ["As", "1d", "1/3", "2/3", 0.5]], "relaxed_in": "r²SCAN", "starting_structure": "a calculated one from the Open Quantum Materials Database"}, "ground_state": {"method": "r²SCAN", "program": "our DFT code", "energy_above_hull_meV_per_atom": 87, "magnetic_order": "none"}, "repeats": [{"of": "a sum over the Fermi surface", "report": ["Fermi surface at 300 K, on the structure that our DFT code relaxed, by BoltzTraP2 on VASP's bands in r²SCAN without spin–orbit coupling.", "The plasma frequency is 4.06 eV in the ab plane and 2.14 along c, with a root mean square of 3.54. The root-mean-square velocity is 4.86 × 10⁵ m/s. On its own k-mesh and at 300 K, this sum has 0.32 states per eV and atom at the Fermi level.", "With one mean free path for all electrons, the resistivity times that path is 15.7 × 10⁻¹⁶ Ω m² in the ab plane and 45.6 along c, with a harmonic mean of 20.1.", "Each run chooses its own uniform k-mesh, which here has 1,815 points, so part of any difference from another run may be the mesh's."], "run_times": {"this_calculation": ["BoltzTraP2, band interpolation and Boltzmann transport, 2 runs (8 atoms, 6 bands): 5 s (72 irreducible k-points) and 5 s (126 irreducible k-points) on 4 vCPUs (AMD EPYC)."]}}], "notes_on_the_results": {"notes": ["The plasma frequency is 4.06 eV in the ab plane and 2.14 along c, with a root mean square of 3.54. On their own k-mesh, these sums have 0.32 states per eV and atom at the Fermi level.", "The resistivity times λ is 15.8 × 10⁻¹⁶ Ω m² in the ab plane and 45.5 along c, with a harmonic mean of 20.2."]}, "run_times": {"this_property": ["Our DFT code, r²SCAN single point with band energies, 2 runs (8 atoms, 432 k-points): 20 s (bands at 72 k-points) and 28 s (bands at 126 k-points) on 4 vCPUs (AMD EPYC).", "Our DFT code, r²SCAN single point with band energies (8 atoms, 432 k-points, bands at 320 k-points): 16 s on 16 vCPUs (AMD EPYC).", "BoltzTraP2, band interpolation and Boltzmann transport, 2 runs (8 atoms, 6 bands): 4 s (72 irreducible k-points) and 5 s (126 irreducible k-points) on 4 vCPUs (AMD EPYC).", "Together these used 8.1 vCPU-minutes."]}}